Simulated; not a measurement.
{"formula": "HfZrSbP", "space_group": "P-3m1", "property": "Bader charges", "method": {"name": "r²SCAN, with Bader's analysis of the density", "program": "our DFT code", "known_error": "In our tests on over 100 crystals, our DFT code's and VASP's mean charges of an element differed by 0.01 e in the median, and by about 0.3 e at most, in perchlorates, where our DFT code's match a calculation with all the electrons."}, "notes": ["A Bader charge is not an oxidation state: in a salt it's usually smaller, and in an alloy it also counts how the atoms share the space.", "Our own script averages the atoms' charges, and gives any maximum of the density on a bond between two like atoms of a non-metal or metalloid to those atoms.", "Electrons between the atoms, as in an electride, count as an atom's unless the density has a maximum there.", "The values leave out spin–orbit coupling."], "structure": {"cell": {"a": 3.824, "c": 13.212}, "sites": [["Hf", "2d", "1/3", "2/3", 0.1015], ["Zr", "2d", "1/3", "2/3", 0.3962], ["Sb", "2d", "1/3", "2/3", 0.753], ["P", "1a", 0, 0, 0], ["P", "1b", 0, 0, 0.5]], "relaxed_in": "r²SCAN", "starting_structure": "a calculated one from the Open Quantum Materials Database"}, "values": {"mean_charges_e": {"Hf": 1.63, "Zr": 1.58, "Sb": -1.28, "P": -1.93}, "mean_basin_volumes_Å3": {"Hf": 14.4, "Zr": 14.7, "Sb": 31.0, "P": 23.6}}, "ground_state": {"method": "r²SCAN", "program": "our DFT code", "energy_above_hull_meV_per_atom": 0, "magnetic_order": "none"}, "run_times": {"this_property": ["Our DFT code, r²SCAN single point with Bader charges (8 atoms, 676 k-points): 48 s on 4 vCPUs (Intel Xeon)."]}}